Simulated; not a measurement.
{"formula": "CaFeGe2O6", "space_group": "C2/c", "property": "lattice thermal conductivity", "of": {"temperature_K": 300}, "method": {"name": "harmonic phonons by finite displacements in r²SCAN+U", "program": "Our DFT code for the forces and phonopy 4.13 for the interpolation, with our own scripts for the force constants and sums", "known_error": "In our tests of r²SCAN, 11 of 136 crystals with a measured structure had an imaginary mode, and in 7 crystals whose lowest mode was at 20i to 73i cm⁻¹, VASP's lay within 9 cm⁻¹ of it."}, "notes": ["Wavevectors q are in the reciprocal axes of the conventional cell.", "The remaining notes are on the crystal's structure and ground state.", "In our tests on oxides, the gap in r²SCAN with a U missed measured ones by 0.5 eV on average, and was about as often too wide as too narrow.", "r²SCAN+U can choose the wrong magnetic order, or give one to a crystal that really has none."], "caution": "Some of these results are doubtful; see the notes after them.", "structure": {"cell": {"a": 10.187, "b": 9.056, "c": 5.434, "beta": 103.83}, "sites": [["Ca", "4e", 0, 0.1948, 0.25], ["Fe", "4e", 0, 0.588, 0.25], ["Ge", "8f", 0.2139, 0.0985, 0.7714], ["O", "8f", 0.1117, 0.4053, 0.142], ["O", "8f", 0.1323, 0.258, 0.652], ["O", "8f", 0.1427, 0.0332, 0.0233]], "relaxed_in": "r²SCAN+U (U = 2.5 eV on Fe)", "starting_structure": "a calculated one from the Materials Project"}, "values": {"conductivity_W_per_m_K": null}, "ground_state": {"method": "r²SCAN+U", "program": "our DFT code", "energy_above_hull_meV_per_atom": 6, "magnetic_order": "antiferromagnetic"}, "notes_on_the_results": {"notes": ["No conductivity was calculated, since the Boltzmann equation needs every phonon to be real.", "There are imaginary modes at 2 of the 6 wavevectors that were calculated. The lowest calculated mode is 189i cm⁻¹ at the zone-boundary point q = (1, 0, 0). It has 78% of its kinetic energy on O and 11% on Ge. O moves furthest. So the crystal would distort at 0 K, unless zero-point motion prevents it. Heat can make such a structure stable, which harmonic phonons can't show."]}, "run_times": {"this_property": ["Our DFT code, r²SCAN+U single point, 139 runs (spin-polarised): from 35 s (40 atoms, 48 k-points) to 5.0 min (80 atoms, 24 k-points) on 16 vCPUs, summing to 4.8 h.", "Our DFT code, PBEsol+U single point, 2 runs (40 atoms, 20 k-points, spin-polarised): 32 to 35 s each on 4 vCPUs (AMD EPYC).", "Our DFT code, PBEsol+U single point (40 atoms, 84 k-points, spin-polarised): 25 s on 16 vCPUs (AMD EPYC).", "Our DFT code, PBEsol+U search for the lowest filling of the orbitals (40 atoms, 6 k-points, spin-polarised, light settings): 92 s on 4 vCPUs (AMD EPYC).", "Our DFT code, PBEsol+U relaxation (40 atoms, 20 k-points, spin-polarised, 6 steps): 21 s on 16 vCPUs (AMD EPYC).", "Our DFT code, PBEsol+U single point with band energies, 2 runs (40 atoms, 84 k-points, spin-polarised): 36 s (bands at 21 k-points) and 52 s (bands at 59 k-points) on 16 vCPUs (AMD EPYC).", "Our DFT code, PBEsol+U DFPT permittivity and Born charges with their ground state (40 atoms, 54 k-points, 96-point k-mesh for the field's response in a reduced basis, spin-polarised): 14 min on 32 vCPUs (AMD EPYC).", "phonopy, phonon spectrum and thermal properties from given force constants (20 atoms): 8 s on 4 vCPUs (AMD EPYC).", "phonopy, phonon density of states from given force constants (20 atoms): 3 s on 4 vCPUs (AMD EPYC).", "Together these used 86 vCPU-hours."]}}